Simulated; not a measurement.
{"formula": "NbNi0.25Cr0.75P", "space_group": "Pnma", "property": "random alloy", "of": {"alloy": "NbNi1-xCrxP", "x": 0.75}, "method": {"name": "r²SCAN on a special quasirandom cell of 60 atoms, at 0 K and without the entropy of mixing", "program": "The DFT code, and icet 4.0 for the arrangement", "known_error": "We have no test on such alloys, and in our tests on eight alloys of two metals, the mixing energy missed the measured or fitted one by 17 meV per atom on average, and by 48 in Cu–Au."}, "notes": ["The cell's spins were started in the ferromagnetic order that was found for NbCrP. No other start was tried, so a lower state may exist, and a real alloy's spins may be disordered. The mixing energy is taken from each end member's own lowest state, which for NbNiP has no moments.", "In our tests on metals, r²SCAN made strong magnets' moments 14% too large on average, and gave moments to many that have no magnetic order, which can also shift a mixing energy.", "Without a U, r²SCAN's gap in a compound with moments on an open d shell can be several times too narrow, or missing.", "r²SCAN puts the magnetic metals Cr, Fe and Co too low in energy beside many of their compounds, so one that has been made can seem unstable, most of all where that element is among its competing phases. In our tests, the formation energies of CoSb, Co₂P, Zr₂Co, HfCo₂, FeGe, FeSi and Cr₃Si lay about 0.1 to 0.2 eV per atom above measured ones, but those of Pt's alloys with Cr or Fe (CrPt₃, FePt, FePt₃ and Fe₃Pt) lay about as far below."], "values": {"mixing_energy_meV_per_atom": 12.5, "interaction_parameter_eV_per_shared_site": 0.2, "formation_energy_eV_per_atom": -0.788, "net_spin_moment_μB_per_atom": 0.38, "mean_sizes_of_spin_moments_in_atomic_spheres_μB": {"Nb": 0.1, "Cr": 1.57, "Ni": 0.09}, "density_g_per_cm3": 7.34, "volume_Å3_per_atom": 13.4, "volume_above_vegards_law_percent": -0.4}, "structure": {"cell": {"a": 6.235, "b": 3.536, "c": 7.293}, "sites": [["Nb", "4c", 0.0311, 0.25, 0.1726], [{"Ni": 0.25, "Cr": 0.75}, "4c", 0.142, 0.25, 0.561], ["P", "4c", 0.2693, 0.25, 0.8715]], "relaxed_in": "r²SCAN", "starting_structure": "one between the relaxed NbNiP and NbCrP, both begun in the structure of NbNiP, which is a calculated one from the Materials Project"}, "ground_state": {"method": "r²SCAN", "program": "dft", "energy_above_hull_meV_per_atom": 15}, "notes_on_the_results": {"notes": ["The mixing energy takes the end members on the cell's own k-points, and would be 12.5 meV per atom with them on their usual meshes. In our tests on small cells of metals, the k-points left errors of up to 4 meV per atom in the mixing energy.", "The structure is the supercell's average, in NbNiP's symmetry, and the atoms lie up to 0.06 Å from its sites. A learned potential took the relaxation's first steps, and DFT finished it.", "The formation energy is relative to bcc Nb, antiferromagnetic bcc Cr, ferromagnetic fcc Ni and black P (measured enthalpies usually start from red P or else from white P, which lies higher)."]}, "run_times": {"this_property": ["r²SCAN single point, 5 runs (12 atoms): from 11 s (224 k-points, spin-polarised, light settings) to 27 s (588 k-points) on 4 vCPUs, summing to 90 s.", "r²SCAN relaxation (12 atoms, 240 k-points, 6 steps): 16 s on 4 vCPUs (AMD EPYC 9R45).", "r²SCAN single point with band energies, 3 runs (12 atoms, 320 k-points): from 16 s (bands at 33 k-points) to 80 s (bands at 256 k-points) on 4 vCPUs, summing to 2.1 min.", "r²SCAN single point with band energies (12 atoms, 320 k-points, bands at 765 k-points): 15 s on 16 vCPUs (AMD EPYC).", "The learned potential PET-OMat, first guess at the structure, which DFT may not use (12 atoms): 13 s on 4 vCPUs (AMD EPYC).", "r²SCAN single point, 14 runs (12 atoms): from 10 s (200 k-points, light settings) to 41 s (200 k-points, spin-polarised, light settings) on 4 vCPUs (AMD EPYC), summing to 4.4 min.", "r²SCAN single point, 18 runs: from 8 s (12 atoms, 200 k-points, spin-polarised, light settings) to 6.5 min (60 atoms, 150 k-points, spin-polarised) on 16 vCPUs (AMD EPYC), summing to 13 min.", "r²SCAN relaxation, 6 runs (spin-polarised): from 8 s (12 atoms, 90 k-points, 5 steps) to 5.6 min (60 atoms, 60 k-points, 5 steps) on 16 vCPUs (AMD EPYC), summing to 7.8 min.", "r²SCAN single point with band energies (12 atoms, 540 k-points, bands at 254 k-points, spin-polarised): 20 s on 16 vCPUs (AMD EPYC).", "The learned potential PET-OMat, relaxations of the shaken end members, with the choice of their supercell (60 atoms): 32 s on 4 vCPUs (Intel Xeon).", "icet and the learned potential PET-OMat, search for a special quasirandom structure, and its relaxation to start DFT from (60 atoms): 29 s on 4 vCPUs (AMD EPYC).", "Together these used 6.4 vCPU-hours.", "Its runs, timed or not, include those on its pure end members."]}}